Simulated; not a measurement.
{"formula": "C12H16I3KMnO15", "space_group": "P1", "property": "surface energy and band edges", "of": {"face": "(1 0 0)", "terminations": ["I (out of C2H2OI), with I (out of CI) at 2.13 Å, K (out of KO) at 2.85 Å, O (out of HO) at 3.32 Å, H (out of H2O) at 3.67 Å and H at 3.76 Å beneath it as cut", "HO (out of H2O), with H (out of HO) at 0.32 Å, H at 0.42 Å, O (out of KO) at 0.74 Å, C at 0.93 Å, C at 1.05 Å, 2 O at 1.18 Å, H at 1.32 Å, C (out of CI) at 1.53 Å, H at 1.73 Å, O at 1.85 Å, H at 1.93 Å, C at 2.06 Å, C at 2.29 Å, HO at 2.44 Å, O at 2.57 Å, C at 2.65 Å, MnC at 2.99 Å, O at 3.30 Å, O at 3.40 Å, H at 3.52 Å, C2H2O (out of C2H2OI) at 3.68 Å and HO at 3.84 Å beneath it as cut"]}, "method": {"name": "r²SCAN+U+rVV10 (U = 1.7 eV on Mn) on a slab", "program": "dft"}, "notes": ["The cut isn't flat, but goes round some atoms.", "The slab's two sides differ, so its energy and stress are their means, and any pair of numbers is in the order of the terminations.", "With a U, the d or f electrons at a face may have several states, and no other was sought.", "The slab is bare and stoichiometric. A learned potential (PET-OMat) chose its cut.", "The values leave out spin–orbit coupling.", "The remaining notes are on the crystal's structure and ground state.", "In our tests on oxides of divalent Mn or Ni, the gap in r²SCAN with a U was mostly too narrow, by up to 1.8 eV.", "With spin–orbit coupling a gap in r²SCAN+U+rVV10 is usually too narrow, so it needn't be nearer the real one than the gap without.", "r²SCAN+U+rVV10 can choose the wrong magnetic order, or give one to a crystal that really has none."], "caution": "Some of these results are doubtful; see the notes after them.", "values": {"mean_surface_energy_J_per_m2": null, "ionisation_energy_eV": null, "electron_affinity_eV": null}, "structure": {"cell": {"a": 5.752, "b": 9.037, "c": 10.891, "alpha": 92.43, "beta": 92.36, "gamma": 97.21}, "sites": [["K", "1a", -0.0027, 0.0049, -0.003], ["Mn", "1a", 0.6181, 0.0968, 0.7326], ["H", "1a", 0.0656, 0.0039, 0.6996], ["H", "1a", 0.0844, 0.6407, 0.9173], ["H", "1a", 0.1377, 0.6528, 0.7157], ["H", "1a", 0.1423, 0.0216, 0.2883], ["H", "1a", 0.1585, 0.2713, 0.3025], ["H", "1a", 0.2701, 0.3443, 0.0066], ["H", "1a", 0.3975, 0.3648, 0.8149], ["H", "1a", 0.4405, 0.4218, 0.1883], ["H", "1a", 0.4835, 0.9571, 0.9577], ["H", "1a", 0.5043, -0.0106, 0.3936], ["H", "1a", 0.523, 0.3284, 0.4207], ["H", "1a", 0.463, 0.1324, 0.9658], ["H", "1a", 0.7054, 0.4957, 0.9132], ["H", "1a", 0.8357, 0.0858, 0.5025], ["H", "1a", 0.8011, 0.491, 0.6389], ["H", "1a", 0.9078, 0.7943, 0.5909], ["C", "1a", 0.2671, 0.0739, 0.5169], ["C", "1a", 0.303, 0.2167, 0.2678], ["C", "1a", 0.4292, 0.3013, 0.1663], ["C", "1a", 0.4975, 0.0923, 0.4499], ["C", "1a", 0.5049, 0.223, 0.3657], ["C", "1a", 0.6127, 0.7616, 0.7022], ["C", "1a", 0.6755, 0.2579, 0.1806], ["C", "1a", 0.738, 0.4366, 0.8268], ["C", "1a", 0.7788, 0.5484, 0.7274], ["C", "1a", 0.8719, 0.8036, 0.6893], ["C", "1a", 0.9555, 0.3576, 0.8464], ["C", "1a", 0.9758, 0.6788, 0.7549], ["O", "1a", 0.0091, 0.7207, 0.8812], ["O", "1a", 0.0809, 0.0391, 0.4531], ["O", "1a", 0.1417, 0.4362, 0.8874], ["O", "1a", 0.2263, 0.0696, 0.2213], ["O", "1a", 0.2799, 0.0951, 0.6325], ["O", "1a", 0.3373, 0.2629, 0.0467], ["O", "1a", 0.4676, 0.8482, 0.7046], ["O", "1a", 0.484, 0.0465, 0.9104], ["O", "1a", 0.5437, 0.3293, 0.7896], ["O", "1a", 0.5605, 0.6168, 0.7147], ["O", "1a", 0.6896, 0.1159, 0.5377], ["O", "1a", 0.7177, 0.2216, 0.2966], ["O", "1a", 0.8155, 0.2512, 0.1017], ["O", "1a", 0.9282, 0.9493, 0.7392], ["O", "1a", 0.9373, 0.2208, 0.8185], ["I", "1a", 0.2183, 0.5984, 0.4385], ["I", "1a", 0.498, 0.7347, 0.0816], ["I", "1a", 0.8716, 0.6737, 0.2626]], "relaxed_in": "r²SCAN+U+rVV10 (U = 1.7 eV on Mn)", "starting_structure": "a measured one from the Crystallography Open Database", "slab": {"atoms": 144, "thickness_A": 17.1, "surface_cell": {"a": 9.04, "b": 10.89, "gamma": 92.4}}}, "ground_state": {"method": "r²SCAN+U+rVV10", "program": "dft", "energy_above_hull_meV_per_atom": 160, "magnetic_order": "ferromagnetic", "kind_of_order_is_decided_in_this_method": false}, "notes_on_the_results": {"notes": ["As cut, the slab has an electric field inside, from a polar cut or from charge that passes between its sides, and it wasn't relaxed. Another termination of this face needn't have one. Such a field tilts a slab's levels, and makes its energy depend on its thickness. So its figures are unreliable, and none is given as a value.", "The cut breaks 4.1 K–O (2.80 to 2.85 Å) bonds per nm², besides 1.0 H–I (2.48 Å) and 1.0 K–O (3.14 Å) contacts and 4.1 H···O (1.61 to 1.87 Å) hydrogen bonds, for the two new faces together.", "The remaining notes are on the crystal's structure and ground state.", "The magnetic order is undecided, since the lowest states are too close to rank with confidence."], "on_the_method": {"known_error": "None applies, since it gives no value."}}, "run_times": {"this_property": ["The learned potential PET-OMat, first guess at the structure, which DFT may not use (48 atoms): 45 s on 4 vCPUs (Intel Xeon).", "The learned potential PET-OMat, screening and relaxations of candidate slabs, 8 runs: from 14 s (at most 96 atoms) to 15 min (at most 200 atoms, 7 faces) on 16 vCPUs, summing to 55 min.", "r²SCAN+U+rVV10 single point, 19 runs (spin-polarised): from 24 s (48 atoms, 24 k-points) to 34 min (144 atoms, 50 k-points, cell with vacuum) on 16 vCPUs, summing to 2.2 h.", "r²SCAN+U+rVV10 single point with band energies (48 atoms, 12 k-points, bands at 1 k-point, spin-polarised): 20 s on 16 vCPUs (Intel Xeon).", "HSE06 single point with band energies (48 atoms, 12 k-points, bands at 3 k-points, spin-polarised): 2.3 min on 32 vCPUs (Intel Xeon).", "Together these used 52 vCPU-hours.", "These runs were for 8 cuts of its faces together."]}}